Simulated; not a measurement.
{"formula": "YIn3S6", "space_group": "P2_1/m", "property": "point defect", "of": {"defect": "Y on In's site", "site": ["In", "2e", 0.9824, 0.25, 0.7048]}, "method": {"name": "HSE06 supercell at one k-point, with the atoms held where r²SCAN left them after a search in PBEsol, and corrected for its size", "program": "VASP 6.6.1, with our DFT code for the band gap and the permittivities, and pydefect 0.10.1 for the correction", "known_error": "This sort of defect wasn't checked systematically, but donors' levels deeper than 0.1 eV were 0.3 eV from measured ones on average, and anion vacancies' 0.5 eV; it binds localised holes less deeply than our study in r²SCAN, by up to 2 eV in the widest gaps."}, "notes": ["An electron that might trap itself beside it wasn't sought. This Y has no valence electron left to give once the defect's charge is 0, so at +2 the further holes are on the host's atoms. Only the nearest neighbours are listed, so longer bonds may be left out.", "The remaining notes are on the crystal's structure and ground state.", "The gap in r²SCAN is typically 20 to 30% too narrow, by our tests."], "caution": "Some of these results are doubtful; see the notes after them.", "structure": {"cell": {"a": 10.85, "b": 3.852, "c": 11.221, "beta": 111.95}, "sites": [["Y", "2e", 0.2019, 0.25, 0.051], ["In", "2e", 0.334, 0.25, 0.4387], ["In", "2e", 0.5962, 0.25, 0.1692], ["In", "2e", 0.9824, 0.25, 0.7048], ["S", "2e", 0.1049, 0.25, 0.4515], ["S", "2e", 0.2396, 0.25, 0.7976], ["S", "2e", 0.5616, 0.25, 0.3961], ["S", "2e", 0.5895, 0.25, 0.9283], ["S", "2e", 0.7606, 0.25, 0.7449], ["S", "2e", 0.9631, 0.25, 0.101]], "relaxed_in": "r²SCAN", "starting_structure": "a calculated one from the Alexandria database"}, "values": {"host_band_gap_eV": 1.98, "stable_charges": [2, 0], "further_charges_may_be_stable": true, "transition_levels": [{"charges": "+2/0", "above_valence_band_eV": 0.05, "below_conduction_band_eV": 1.92}]}, "ground_state": {"method": "r²SCAN", "program": "our DFT code", "energy_above_hull_meV_per_atom": 34, "magnetic_order": "none"}, "notes_on_the_results": {"notes": ["Charges from +2 to −2 were calculated, in a supercell of 60 atoms whose images lie 10.8 Å apart. There, at one mean-value k-point, away from Γ, VASP relaxed 18 defect structures with PBEsol, and then, with r²SCAN, the best at each charge that the defect held. A relaxation stops, often at its first step in the second functional, once it is predicted to gain under 4 meV more in the first or 8 meV in the second, and that gain is counted. One that runs out of steps may have up to 50 meV left. The size correction (after Kumagai and Oba) uses a static permittivity of 17 to 22 by axis. Of three sites it is on the one that is lowest at a charge of 0, by 0.04 and 0.20 eV in PBEsol. Its other charges were started only there, and on another site its levels may differ.", "VASP then ran HSE06 on four of the defect's structures and on the perfect cell, with the atoms held. Those are the states that were stable in r²SCAN or might become so, and the hybrid hasn't tested any other charge. The valence-band top is the perfect cell's highest level, moved by r²SCAN's step from its k-point to the true top, and the gap of 2.0 eV is HSE06's by our DFT code.", "As the Fermi level rises through the gap, the defect's charge goes from +2 to 0. (+2/0) lies 0.05 eV above the valence-band top and 1.92 eV below the conduction-band bottom. It takes more than one electron at once, but there the charge +1 lies 0.07 eV higher, so near that a negative U isn't shown. No negative state was found to be stable in the gap.", "Counting from the valence-band top, the study from r²SCAN's energies, in the same gap, has (+1/0) at 0.06 eV. That study's energy at a charge of +1 isn't plain r²SCAN's, whose self-interaction tends to spread a carrier. The trapped hole's energy is taken from its orbital, as calculated in the same structure without that carrier.", "At a charge of 0, it has 7 S at 2.67 to 3.21 Å, where In had 6 S at 2.54 to 2.80 Å. At a charge of +2, it has 6 S at 2.59 to 2.99 Å, where In had 6 S at 2.54 to 2.80 Å (of which 1 S is now 3.18 Å away), and lies 0.6 Å off the site, and 2 S atoms have moved 0.7 to 0.8 Å off their sites, and two S have formed a bond of 2.17 Å.", "That near the valence-band top, and at so high a charge, (+2/0) may not lie in the gap at all, given the error of the correction for the cell's size."]}, "run_times": {"this_property": ["Our DFT code, r²SCAN single point (20 atoms, 24 k-points): 14 s on 4 vCPUs (Intel Xeon 6975P-C).", "Our DFT code, HSE06 single point with band energies (20 atoms, 30 k-points, bands at 3 k-points): 3.9 min on 16 vCPUs (AMD EPYC).", "Our DFT code, r²SCAN single point with band energies (20 atoms, 48 k-points, bands at 4 k-points): 21 s on 4 vCPUs (Intel Xeon).", "Our DFT code, r²SCAN DFPT Γ-point phonons, permittivity and Born charges with their ground state (20 atoms, 40 k-points, further k-points of its own for the field's response): 5.2 min on 4 vCPUs (AMD EPYC).", "pydefect, finite-size charge corrections, 20 runs: 2 to 3 s each on 4 vCPUs (Intel Xeon), summing to 41 s.", "Its runs, timed or not, include those on the perfect crystal, and the semilocal search for the defect's structures."]}}